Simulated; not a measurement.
{"formula": "Ba2AuGa2", "space_group": "C2/c", "property": "orbital make-up of the electronic states", "method": {"name": "r²SCAN, with Löwdin's projections of the states", "program": "our DFT code", "known_error": "In our tests on 61 crystals, our DFT code and VASP agreed within 0.05 eV on a centre and 1 point on a share nine times in ten, but another choice of orbitals often changes a share by 10 to 60% of itself, and typically moves a centre by 0.1 eV, or by 0.3 for an early metal's d and 0.7 for a metal's p."}, "notes": ["Our DFT code projects the states on free atoms' orbitals, made orthogonal by Löwdin's method, and our own script averages over energy, so counts and shares are approximate.", "A shell's centre is the mean energy of the middle 80% of its filled states, over all its element's atoms, and its marks are the means around their 10% and 90% points. Its count includes its share of the bonds, so a formally empty shell has one too.", "Energies are from the Fermi level, and states are counted down to −12 eV, or −17 for Ba 5p, Ga 4s and Ga 4p. A shell may have gaps between its marks, so its centre is a mean and needn't be a level. Weight in a distant band can pull a mark far out, and the centre too.", "Densities of states are of both spins, and are converged to about 5%, except beside narrow peaks and in dips. Those at the Fermi level are averaged over about 0.1 eV, so beside a steep edge they take in its tail.", "The rest of the states lies in shells that aren't named, such as most elements' outer s, or in no orbital, as between the atoms. Most metals' empty p shells aren't projected on, so their neighbours' counts and shares take in part of that weight.", "The empty d shell of Ba is projected on for the shares, and not for the counts.", "The d shell of Ba is wide enough to take in part of the neighbours' states, so its weight at the Fermi level can be too high.", "These states are calculated without spin–orbit coupling, which would split Au 5d and Ba 5p."], "values": {"filled_shells": {"Ba 5p": {"electrons_per_atom": 6.0, "centre_eV": -14.11, "lower_mark_eV": -14.5, "upper_mark_eV": -13.8}, "Au 5d": {"electrons_per_atom": 9.7, "centre_eV": -4.61, "lower_mark_eV": -5.4, "upper_mark_eV": -3.9}, "Ga 4s": {"electrons_per_atom": 1.4, "centre_eV": -5.92, "lower_mark_eV": -8.6, "upper_mark_eV": -2.2}, "Ga 4p": {"electrons_per_atom": 2.7, "centre_eV": -2.27, "lower_mark_eV": -7.5, "upper_mark_eV": -0.4}}, "states_at_the_fermi_level_per_eV_per_atom": 0.44, "mean_states_per_eV_per_atom_in_ranges_from_the_fermi_level": {"−1.5 to 0 eV": 0.62, "−0.3 to 0 eV": 0.55, "0 to 0.3 eV": 0.38, "0 to 1.5 eV": 0.58}, "shares_at_the_fermi_level_percent": {"Ba 5d": 46, "Ga 4p": 36, "Au 5d": 2, "Ga 4s": 2, "the rest": 13}, "states_at_the_fermi_level_per_eV_per_atom_of_its_element": {"Ba 5d": 0.51, "Au 5d": 0.055, "Ga 4s": 0.023, "Ga 4p": 0.4}}, "structure": {"cell": {"a": 11.107, "b": 7.445, "c": 7.442, "beta": 109.64}, "sites": [["Ba", "8f", 0.1821, 0.0606, 0.1657], ["Au", "4e", 0, 0.7116, 0.25], ["Ga", "8f", 0.0564, 0.3716, 0.4374]], "relaxed_in": "r²SCAN", "starting_structure": "a calculated one from the Alexandria database"}, "ground_state": {"method": "r²SCAN", "program": "our DFT code", "energy_above_hull_meV_per_atom": 91, "magnetic_order": "none"}, "notes_on_the_results": {"notes": ["Within 1.5 eV of the Fermi level the density of states, per eV and atom and averaged over about 0.1 eV, is highest (0.89) at +1.40 eV. Within 1.5 eV of the Fermi level it is lowest (0.36) at +0.15 eV."]}, "run_times": {"this_property": ["Our DFT code, r²SCAN single point with density of states, 2 runs (10 atoms, 180 k-points, 1,210-point k-mesh for the density of states): 46 to 54 s each on 16 vCPUs (AMD EPYC).", "Of these, the runs added for the analysis of the shells (methods run: r²SCAN) used 12 vCPU-minutes.", "Of these, the runs added for the analysis of the Fermi level (methods run: r²SCAN) used 14 vCPU-minutes.", "A calculation may also rest on runs that weren't added for it."]}}